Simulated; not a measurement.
{"formula": "Bi2Te3", "space_group": "R3m", "property": "a calculation that gave no result", "of": {"calculation": "the electrons' response", "settings": {"functional": "hse06"}}, "method": {"name": "the electrons' response in HSE06, for the crystal as relaxed in r²SCAN+rVV10", "program": "dft"}, "notes": ["The remaining notes are on the crystal's structure and ground state.", "The ground state's two gaps alone don't show whether spin–orbit coupling has inverted the bands.", "Without spin–orbit coupling, the gap in r²SCAN+rVV10 of a compound of Pb, Bi or Po can be far wider than the real one, as it is in PbTe and Bi₂Te₃.", "With spin–orbit coupling a gap in r²SCAN+rVV10 is usually too narrow, unless the bands are inverted, so it needn't be nearer the real one than the gap without."], "structure": {"cell": {"a": 4.371, "c": 32.135}, "sites": [["Bi", "3a", 0, 0, 0], ["Bi", "3a", 0, 0, 0.13], ["Te", "3a", 0, 0, 0.2799], ["Te", "3a", 0, 0, 0.5169], ["Te", "3a", 0, 0, 0.7318]], "relaxed_in": "r²SCAN+rVV10", "starting_structure": "a calculated one from the Alexandria database"}, "ground_state": {"method": "r²SCAN+rVV10", "program": "dft", "energy_above_hull_meV_per_atom": 10, "magnetic_order": "none"}, "notes_on_the_results": {"notes": ["It was stopped before it finished.", "The remaining notes are on the crystal's structure and ground state.", "The crystal lies 10 meV per atom above another structure of this formula, a measured one (COD 9012064) in space group R-3m."]}, "run_times": {"this_calculation": ["HSE06 single point (5 atoms, 50 k-points): 23 s on 16 vCPUs (Intel Xeon).", "HSE06 DFPT permittivity and Born charges with their ground state (5 atoms, 50 k-points): 9.1 min on 16 vCPUs (AMD EPYC).", "HSE06 DFPT permittivity and Born charges with their ground state, unfinished (5 atoms, 256 k-points): 5.0 h on 16 vCPUs (Intel Xeon).", "Together these used 83 vCPU-hours."]}}